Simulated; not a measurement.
{"subject": "3C-SiC with As on 3.7% of the Si sites (1.8×10²¹ cm⁻³)", "series": ["Dopants on 3.7% of the Si sites of 3C-SiC (1.8×10²¹ cm⁻³)", "As on Si in 3C-SiC"], "host": {"name": "3C-SiC", "space_group": "F-43m", "conventional_vectors_ang": {"a": [4.357, 0.0, 0.0], "b": [0.0, 0.0, 4.357], "c": [0.0, -4.357, 0.0]}, "about": "Its lattice was relaxed beforehand in our DFT code, with r²SCAN.", "conduction_edge_at": "X", "valence_edge_at": "Γ"}, "cell": {"about": "One neutral dopant in a periodic cell with the undoped lattice, so the dopants form an ordered array, all of them substitutional, with no pairs, clusters or compensating defects. It doesn't show whether so much can be dissolved, or how much of it would be active in a real sample. In particular, one neutral dopant can't form a negative DX centre by taking another's electron.", "formula": "Si26C27As", "nearest_dopants_apart_ang": 9.2, "vectors_ang": [[0.0, 6.535, 6.535], [6.535, 0.0, 6.535], [6.535, 6.535, 0.0]]}, "structure": {"method": "r²SCAN in VASP 6.6.1 (our patched build), on a k-mesh of 3×3×3, through Γ, with our own optimiser. PBEsol first relaxed 6 starts with no symmetry in a cell of 64 atoms: the dopant on its site, with its neighbours moved out or in, with a bond broken in either of two ways, and shaken. r²SCAN then relaxed the lowest few there, each with the symmetry that it nearly had, and the best once more with no symmetry and a bond stretched. The lowest, and up to three others that might be lower at this concentration, were then relaxed in this cell. A form with less symmetry is taken only if it's lower by about 0.03 eV. In r²SCAN, a dopant whose valence differs from the replaced atom's began with a moment, and unless one is given lost it, or was lower without it. A hybrid's own relaxation, which wasn't run, might trap a carrier that this leaves free.", "site": "Si site, beside 4 C", "point_group": "-43m", "keeps_the_site's_symmetry": true, "dopant's_move_ang": 0.0, "bonds_ang": ["C 1.929", "C 1.929", "C 1.929", "C 1.929"], "the_replaced_atom's_bonds_ang": ["C 1.887", "C 1.887", "C 1.887", "C 1.887"], "atoms_near_the_dopant_ang": ["As 0.000 0.000 0.000", "C 1.114 -1.114 -1.114", "C 1.114 1.114 1.114", "C -1.114 -1.114 1.114", "C -1.114 1.114 -1.114", "Si 2.195 2.195 -0.014", "Si -2.195 -2.195 -0.014", "Si 2.195 -0.014 2.195", "Si 0.014 -2.195 2.195", "Si -2.195 -0.014 -2.195", "Si 0.014 2.195 -2.195", "Si -0.014 2.195 2.195", "Si -2.195 0.014 2.195", "Si -2.195 2.195 0.014", "Si -0.014 -2.195 -2.195", "Si 2.195 0.014 -2.195", "Si 2.195 -2.195 0.014", "C 3.268 1.089 -1.089", "C -1.089 -3.268 -1.089", "C 3.268 -1.089 1.089", "C 1.089 -3.268 1.089", "C -1.089 -1.089 -3.268", "C 1.089 1.089 -3.268", "C 1.089 -1.089 3.268", "C 1.089 3.268 -1.089", "C -3.268 -1.089 -1.089", "C -1.089 1.089 3.268", "C -1.089 3.268 1.089", "C -3.268 1.089 1.089"]}, "lattice_strain": {"method": "r²SCAN in VASP 6.6.1 (our patched build): the doped cell's stress, less the undoped cell's and corrected for the plane waves' cutoff and the forces left on its atoms, over the host's stiffness. This is the strain that would free the cell, to first order, averaged over the dopant's orientations. It includes the free carriers' own effect. The bands below are at the undoped lattice, and the gap's further change is the undoped host's under this strain, in r²SCAN.", "known_error": "Against measured lattices, for 17 dopants in Si, Ge, diamond, GaAs, GaSb and two oxides, the median error in the strain over the dopants' density was 0.25 Å³, or 9%, with every sign right, which passed our check. In those oxides, Nb's in SrTiO₃ was 1% too large, and Sn's in In₂O₃ 37% too small. It has no layered host.", "mean_linear_strain_percent": 0.117, "linear_strain_over_the_dopants'_density_ang3": 0.65, "gap's_further_change_eV": 0.002}, "bands": {"method": "Each method is a self-consistent run in VASP 6.6.1 (our patched build) on the structure above, with a Gaussian smearing of 0.08 eV and no spin–orbit coupling. Our own script unfolds its orbitals by projecting them on the host's Bloch states. A doped cell's band edge is where most of the weight of the host's edge state has gone, so the dopant's own states may lie in the gap beyond it. Where the dopant splits degenerate states, an edge or valley is the mean of those that fold onto one k-point of the cell. Changes are from the same cell with no dopant, and an edge's own shift is against the mean potential at the cores of the host's atoms beyond the dopant's neighbours. A share on an atom is that of the weight within all the atoms' spheres. Carriers count as free where over half of their orbital (or 35%, if that gives a whole number of them) lies on the host's few states nearest the edge, or nearly all on its nearest dozen, and the edge itself holds some. Two filled orbitals that share one such state evenly count as one. The plane waves reach 430 eV, with the PAW files As_GW, C_GW and Si_GW. The undoped host's Fermi surface for that many carriers comes from fine k-meshes of its primitive cell, in the same method, at 0 K, and gives the rigid bands' values. The unfolded band's shift and slope at 2 pairs of k-points then give the values with the dopant, and those with the same carriers in a uniform background in its place. Those points lie away from the array's Bragg planes, on HSE06's surface for the nearest of 0.5, 1, 2 or 3 carriers in the cell. An ordered array also slows an orbital just by mixing in the host's states that it folds nearby, as a random alloy wouldn't. So the slope is divided by that which the same mixture of up to 14 of the nearest would have in the rigid bands. The Fermi level and the edges keep the array's repulsion between those states, except among nearly level ones, whose mean is taken. The optical mass is ne²/ε₀ωp², with ωp unscreened, so a measured plasma edge lies lower by about √ε∞. It has no enhancement by phonons. None of these functionals has the carriers' dynamical screening, which narrows a real doped crystal's gap, and only the hybrid has part of their exchange. The array folds host states near the conduction edge onto each other, and the dopant's self-consistent potential mixes them. The scattering potential is the root-mean-square matrix element between those that first become nearly level, about 0.89 eV from the edge and 0.96 Å⁻¹ apart, times the cell's volume. Where a second band is nearly level at the same wavevector, the mean includes the element with it too, which may be zero by symmetry. In the Born approximation the rate of scattering between them goes as its square. It isn't a mobility, and says nothing of scattering between other states. It's left out where the dopant mixes them strongly with further levels.", "known_error": "The masses missed our check against measured plasma energies: for 10 pairs of host and dopant, HSE06's median error was 32%, and the meta-GGAs' 19 to 34%. In HSE06, Mo in In₂O₃ got no mass, and counts as a miss. P in Ge was within 1%, Sn in In₂O₃ about 10% too light, C in GaAs 45% too heavy, and Nb in SrTiO₃ 65% too light. Two labs' masses for Al in ZnO themselves differ by a factor of 1.8. The rise of the absorption edge, or of the Fermi level over the valence edge, missed our check: for 10 donors in oxides and GaN, HSE06's was always above the measured one, by a median of 0.24 eV, or 82%, and the meta-GGAs' by 0.23 to 0.29 eV. It had the right order in 39 of the 41 pairs of one lab's samples that differ by over 0.05 eV. The gap's narrowing by carriers missed our check: for Si in β-Ga₂O₃ and Zn in GaAs, HSE06 gave only about 12% of that inferred from measurements, and the meta-GGAs about 5%. In our tests on F in ZnO and Al in Si, a cutoff of 620 eV with finer grids moved the meta-GGAs' change of gap, Fermi level and mass by at most 1%. For Al in 54 atoms of Si, a finer k-mesh moved HSE06's by 3%, 1% and under 1%. The array's shape matters. For 147 dopants in two shapes of cell, scaled to one concentration, r²SCAN's change of gap differed by a median of 0.012 eV (28% of it), and for one in ten by over 0.04 eV, or more than its own size. Between two shapes of cell, for 120 donors and acceptors in r²SCAN, the dopant's effect on the Fermi level differed by a median of 0.006 eV (2% of its depth), and for one in ten by over 0.04 eV (9%). Its effect on the mass differed by under 4% of the mass for nine in ten.", "HSE06, a screened hybrid": {"k_mesh": "2×2×2, through Γ", "spin": "It was run without spin.", "outcome": "Each dopant gives 1 free electron to the host's conduction band, or 1.8×10²¹ cm⁻³.", "undoped_gap_eV": 2.224, "gap_change_eV": -0.069, "conduction_edge": {"shift_eV": -0.129, "weight_kept_percent": 100, "on_the_dopant_percent": 4.3}, "valence_edge": {"shift_eV": -0.061, "weight_kept_percent": 99, "on_the_dopant_percent": 0.7}, "free_electrons": {"with_the_dopant": {"fermi_level_above_the_conduction_edge_eV": 0.736, "fermi_level_above_the_valence_edge_eV": 2.891, "optical_mass_in_electron_masses": 0.368, "unscreened_plasma_energy_eV": 2.59}, "undoped_in_a_uniform_background": {"gap_change_eV": -0.076, "fermi_level_above_the_conduction_edge_eV": 0.745, "optical_mass_in_electron_masses": 0.363, "unscreened_plasma_energy_eV": 2.61}, "undoped_with_rigid_bands": {"fermi_level_above_the_conduction_edge_eV": 0.728, "optical_mass_in_electron_masses": 0.37, "unscreened_plasma_energy_eV": 2.58, "states_at_the_fermi_level_per_eV_cm3": 4.2e+21}}, "band_at_the_fermi_surface": {"slope_over_the_undoped_band's": 1.01, "at_each_pair_of_k_points": [1.01, 1.01], "with_only_the_seven_nearest_put_down_to_the_array": 1.01, "with_the_array's_own_slowing": 1.0, "weight_kept_percent": 99, "on_the_dopant_percent": 4.6, "mostly_in_its_shell": "p", "on_the_replaced_atom_when_undoped_percent": 2.5}, "scattering_potential_for_electrons_eV_ang3": 14.0}, "r²SCAN, a meta-GGA": {"k_mesh": "6×6×6, through Γ", "spin": "It was run without spin.", "outcome": "Each dopant gives 1 free electron to the host's conduction band, or 1.8×10²¹ cm⁻³.", "undoped_gap_eV": 1.72, "gap_change_eV": -0.013, "conduction_edge": {"shift_eV": -0.075, "weight_kept_percent": 100, "on_the_dopant_percent": 4.6}, "valence_edge": {"shift_eV": -0.062, "weight_kept_percent": 99, "on_the_dopant_percent": 0.6}, "free_electrons": {"with_the_dopant": {"fermi_level_above_the_conduction_edge_eV": 0.702, "fermi_level_above_the_valence_edge_eV": 2.409, "optical_mass_in_electron_masses": 0.386, "unscreened_plasma_energy_eV": 2.53}, "undoped_in_a_uniform_background": {"gap_change_eV": -0.016, "fermi_level_above_the_conduction_edge_eV": 0.712, "optical_mass_in_electron_masses": 0.379, "unscreened_plasma_energy_eV": 2.55}, "undoped_with_rigid_bands": {"fermi_level_above_the_conduction_edge_eV": 0.711, "optical_mass_in_electron_masses": 0.38, "unscreened_plasma_energy_eV": 2.55, "states_at_the_fermi_level_per_eV_cm3": 4.3e+21}, "rigid_bands'_change_with_spin_orbit_coupling": {"fermi_level's_depth_eV": 0.0, "optical_mass_percent": 0}}, "band_at_the_fermi_surface": {"slope_over_the_undoped_band's": 0.99, "at_each_pair_of_k_points": [0.98, 0.99], "with_only_the_seven_nearest_put_down_to_the_array": 0.98, "with_the_array's_own_slowing": 0.98, "weight_kept_percent": 99, "on_the_dopant_percent": 4.9, "mostly_in_its_shell": "p", "on_the_replaced_atom_when_undoped_percent": 2.6}, "scattering_potential_for_electrons_eV_ang3": 15.0}, "TASK, a meta-GGA made for band gaps": {"k_mesh": "6×6×6, through Γ", "spin": "It was run without spin.", "outcome": "Each dopant gives 1 free electron to the host's conduction band, or 1.8×10²¹ cm⁻³.", "undoped_gap_eV": 1.99, "gap_change_eV": -0.047, "conduction_edge": {"shift_eV": -0.11, "weight_kept_percent": 100, "on_the_dopant_percent": 4.8}, "valence_edge": {"shift_eV": -0.063, "weight_kept_percent": 99, "on_the_dopant_percent": 0.6}, "free_electrons": {"with_the_dopant": {"fermi_level_above_the_conduction_edge_eV": 0.754, "fermi_level_above_the_valence_edge_eV": 2.697, "optical_mass_in_electron_masses": 0.36, "unscreened_plasma_energy_eV": 2.62}, "undoped_in_a_uniform_background": {"gap_change_eV": -0.053, "fermi_level_above_the_conduction_edge_eV": 0.766, "optical_mass_in_electron_masses": 0.353, "unscreened_plasma_energy_eV": 2.64}, "undoped_with_rigid_bands": {"fermi_level_above_the_conduction_edge_eV": 0.761, "optical_mass_in_electron_masses": 0.356, "unscreened_plasma_energy_eV": 2.64, "states_at_the_fermi_level_per_eV_cm3": 4e+21}}, "band_at_the_fermi_surface": {"slope_over_the_undoped_band's": 0.99, "at_each_pair_of_k_points": [0.99, 0.99], "with_only_the_seven_nearest_put_down_to_the_array": 0.99, "with_the_array's_own_slowing": 0.98, "weight_kept_percent": 99, "on_the_dopant_percent": 5.1, "mostly_in_its_shell": "p", "on_the_replaced_atom_when_undoped_percent": 2.6}, "scattering_potential_for_electrons_eV_ang3": 18.0}, "LAK, a meta-GGA made for gaps and bonding": {"k_mesh": "6×6×6, through Γ", "spin": "It was run without spin.", "outcome": "Each dopant gives 1 free electron to the host's conduction band, or 1.8×10²¹ cm⁻³.", "undoped_gap_eV": 2.132, "gap_change_eV": -0.052, "conduction_edge": {"shift_eV": -0.114, "weight_kept_percent": 100, "on_the_dopant_percent": 4.8}, "valence_edge": {"shift_eV": -0.062, "weight_kept_percent": 99, "on_the_dopant_percent": 0.6}, "free_electrons": {"with_the_dopant": {"fermi_level_above_the_conduction_edge_eV": 0.688, "fermi_level_above_the_valence_edge_eV": 2.768, "optical_mass_in_electron_masses": 0.391, "unscreened_plasma_energy_eV": 2.51}, "undoped_in_a_uniform_background": {"gap_change_eV": -0.06, "fermi_level_above_the_conduction_edge_eV": 0.699, "optical_mass_in_electron_masses": 0.384, "unscreened_plasma_energy_eV": 2.54}, "undoped_with_rigid_bands": {"fermi_level_above_the_conduction_edge_eV": 0.694, "optical_mass_in_electron_masses": 0.387, "unscreened_plasma_energy_eV": 2.53, "states_at_the_fermi_level_per_eV_cm3": 4.4e+21}}, "band_at_the_fermi_surface": {"slope_over_the_undoped_band's": 0.99, "at_each_pair_of_k_points": [0.99, 0.99], "with_only_the_seven_nearest_put_down_to_the_array": 0.99, "with_the_array's_own_slowing": 0.98, "weight_kept_percent": 99, "on_the_dopant_percent": 5.1, "mostly_in_its_shell": "p", "on_the_replaced_atom_when_undoped_percent": 2.6}, "scattering_potential_for_electrons_eV_ang3": 16.0}, "agreement": "The methods agree on the number of free carriers. At the undoped lattice the gap narrows in HSE06, r²SCAN, TASK and LAK. Against the rigid bands', the optical mass changes by no more than 8% in HSE06, r²SCAN, TASK and LAK."}, "run_times": ["PBEsol relaxation of a doped cell in VASP, 6 runs (64 atoms): 92 to 232 s each on 8 vCPUs (AMD EPYC).", "r²SCAN relaxation of a doped cell in VASP (64 atoms): 415 s on 16 vCPUs (AMD EPYC).", "r²SCAN relaxation of a doped cell in VASP (64 atoms): 984 s on 32 vCPUs (AMD EPYC).", "r²SCAN relaxation of a doped cell in VASP (54 atoms): 677 s on 8 vCPUs (AMD EPYC).", "r²SCAN bands of the doped cell in VASP (54 atoms): 541 s on 16 vCPUs (AMD EPYC).", "r²SCAN stress of the doped cell in VASP (54 atoms): 972 s on 16 vCPUs (AMD EPYC).", "r²SCAN stress of the undoped cell in VASP (54 atoms): 946 s on 16 vCPUs (AMD EPYC).", "r²SCAN bands of the undoped cell in VASP (54 atoms): 290 s on 32 vCPUs (AMD EPYC).", "r²SCAN bands of the undoped cell with carriers in a uniform background in VASP (54 atoms): 388 s on 16 vCPUs (AMD EPYC).", "TASK bands of the doped cell in VASP (54 atoms): 379 s on 16 vCPUs (AMD EPYC).", "TASK bands of the undoped cell in VASP (54 atoms): 281 s on 32 vCPUs (AMD EPYC).", "TASK bands of the undoped cell with carriers in a uniform background in VASP (54 atoms): 457 s on 16 vCPUs (AMD EPYC).", "LAK bands of the doped cell in VASP (54 atoms): 513 s on 16 vCPUs (AMD EPYC).", "LAK bands of the undoped cell in VASP (54 atoms): 185 s on 32 vCPUs (AMD EPYC).", "LAK bands of the undoped cell with carriers in a uniform background in VASP (54 atoms): 475 s on 16 vCPUs (AMD EPYC).", "HSE06 bands of the doped cell in VASP (54 atoms): 1,061 s on 32 vCPUs (AMD EPYC).", "HSE06 bands of the undoped cell in VASP (54 atoms): 995 s on 32 vCPUs (AMD EPYC).", "HSE06 bands of the undoped cell with carriers in a uniform background in VASP (54 atoms): 1,065 s on 32 vCPUs (AMD EPYC)."]}